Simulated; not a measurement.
{"series": "Guests put into the same voids of amorphous W₃₆Si₁₄N₅₀, in which only the guest changes", "guest": "Ga", "host": "amorphous W₃₆Si₁₄N₅₀", "what": "One extra Ga atom, put in turn into each cell's roomiest void and the roomiest that lies 4.5 Å or more from that, and the lowest way that was found out of the place in which it comes to rest. That can be the site of a host atom, which it has pushed away. These are single hops, often uphill or with neighbours moving too, and not a path across the film.", "method": "Plane-wave PAW DFT in our DFT code, in neutral cells at the host's own lattice, with a Gaussian smearing of 0.1 eV and no vibrational terms. r²SCAN relaxed the atoms to about 0.025 eV/Å, and ran climbing-image elastic bands to 0.06, at the one k-point (¼, ¼, ¼) and without the program's default test that a top has only one unstable direction. Its energies are single points with a search for lower electronic states, on a shifted 2×2×2 mesh, with a smooth cutoff centred on 510 eV, and are extrapolated to no smearing. PBEsol and RPBE have the same structures, scaled to the host's volume in that functional, with no relaxation or search of their own, so a very low barrier can come out negative. They start from r²SCAN's state, or for a foreign guest from V to Ni afresh, with a moment on it.", "search": "The learned potential PET-MAD-S 1.6 let the guest fall, up to six times, to any lower state that it found within 2 Å or behind a barrier under 0.3 eV. It then pulled it in up to 16 directions until it rested in a well 2 Å or more away, and relaxed up to six of those paths. r²SCAN ran up to four of the lowest. From r²SCAN's start, another learned potential then made bands to up to 32 points around the guest, and r²SCAN ran up to three of the lowest. Where r²SCAN met a lower start, both searches proposed again from there, for up to six rounds in all. r²SCAN's lowest band from the last start that moves the guest 1.8 Å or more is given, with any that ends in a well preferred.", "definitions": "The solution energy is the cell's with the guest, less the host's and that of an atom of the guest's element. Where the host relaxed to a lower state once the guest was taken out, that state is the reference (host_settled_by_eV). The barrier is the path's top over its start, and the top over the element is the sum of those two. Any settling of the glass along the path counts in its top and end. An element's reference is its crystal, relaxed in each functional: orthorhombic (α) Ga. A rate is (kT/h) exp(−barrier/kT), with that prefactor assumed, for a guest that is already at the start. It ignores the hop back, and so is no rate of diffusion. Neighbours lie within 0.45 Å of the sum of the two covalent radii. Charges and volumes are Bader's, and are null where the program warned of unstable basins at or beside the guest, and for Be, whose charges proved erratic. Moments are Hirshfeld's, and in a host that is otherwise no magnet a small one on the cell alone may be an artefact. atoms_near lists those within 3.6 Å of the guest, by their x, y and z from it in Å. band is at the one k-point, and gives each image's distance of the guest from its start in Å, and its energy in eV. Of the other bands, an unfinished one was usually stopped as too high, so its top is no saddle, and one to no well ends under 0.05 eV below its top. band's_warnings are the program's own codes. estimated_change_at_a_relaxed_volume_eV comes from the pressures and the bulk modulus, and isn't included in any value.", "lab_check": "This missed its check. It rests on three loose measurements of Cu's activation energy, with a mark of 25% on average. The last probably includes the energy of solution, and our mean top over the element is 58% under it. We found no value that we could use for amorphous Ta–N, Ta–Si–N, Ti–Si–N, W–N or a carbide. In 32 scored cases in metallic glasses the same barrier was on average 53% off, and too low in all. So these single hops' barriers and rates shouldn't be taken for those of long-range diffusion. No solution energy was checked.", "known_errors": "Sites differ, so in nitrides and carbides a case's mean solution energy has a standard error of about 0.24 eV (34% of its typical size), and its mean barrier one of 0.23 eV (18%). In other hosts those are 0.16 eV (26%) and 0.18 eV (16%). A missed path leaves a barrier too high, and a missed site leaves a solution energy too high and usually its barrier too low. A settling of the glass that no run exposed counts as binding, and leaves a solution energy too low. The later rounds of the search lowered the first round's top by over 0.1 eV in 161 of 791 voids. In 5% of hops the motion across the top is chiefly the host's, so the barrier of the guest's own step may differ. In 15 cases, a search twice as hard from another seed moved 90 solution energies by a mean of 0.24 eV (31% of their mean size): 22 down and 14 up by over 0.1 eV, and at worst by 2.0. It moved 88 barriers by a mean of 0.29 eV (22% of their mean size): 22 down and 24 up by over 0.1 eV, and at worst by 2.5. It moved those 15 cases' mean barriers by a mean of 0.16 eV (12% of their mean size). Going from the one k-point to the mesh moved 1309 barriers of voids and vacancies by a mean of 0.05 eV (5% of their mean size), and a 3×3×3 mesh then moved 16 voids' barriers by a mean of 0.02 eV (1% of their mean size). VASP's r²SCAN, on the same structures, differed from 23 barriers by a mean of 0.005 eV (0.5% of their mean size). The test of a top's order left 13 voids' barriers unchanged, 12 of them in metallic glasses. Three more, in trial cells of nitrides, gave no comparison, as the repeat found a lower start. No larger cell was tried.", "the_host": {"cells": "3 periodic cells with no surface, chosen from four or five for a low energy and no strong Bragg peak, though so small a cell can be partly ordered or demixed. Learned potentials quenched them from the melt (NEP89, under 1 GPa, at about 100 K/ps; PET-MAD-S 1.6 at about 200 K/ps), with springs to keep hot anions from pairing. The learned PET-MAD-S 1.6 annealed each briefly and kept whichever of 410 or more local disturbances, swaps of unlike atoms among them, lowered it, and r²SCAN relaxed it to about zero stress. Such a glass can still settle further, and a deposited film can be more porous, less pure or crystalline.", "atoms_in_a_cell": {"N": 56, "Si": 16, "W": 40}, "in_r²SCAN_without_spin": {"density_g_cm3": 10.64, "one_cell's_rough_bulk_modulus_GPa": 210, "states_at_the_Fermi_level_per_eV_and_atom": 0.23}}, "over_the_voids": {"solution_energy_eV": {"count": 6, "mean": {"r²SCAN": 0.59, "PBEsol": 0.42, "RPBE": 0.88}, "r²SCAN's_range": [1.47], "r²SCAN's_standard_error": 0.36, "methods'_agreement_beyond_0.05_eV": {"on_each_member's_sign": {"agree": 5, "disagree": 1}, "on_each_pair's_order": {"agree": 13, "disagree": 1, "too_close_to_tell": 1}}}, "barrier_eV": {"count": 6, "mean": {"r²SCAN": 1.08, "PBEsol": 0.95, "RPBE": 0.9}, "r²SCAN's_range": [0.56], "r²SCAN's_standard_error": 0.12, "methods'_agreement_beyond_0.05_eV": {"on_each_member's_sign": {"agree": 6, "disagree": 0}, "on_each_pair's_order": {"agree": 12, "disagree": 2, "too_close_to_tell": 1}}}, "top_over_the_element_eV": {"count": 6, "mean": {"r²SCAN": 1.67, "PBEsol": 1.37, "RPBE": 1.78}, "r²SCAN's_range": [0.43, 2.57], "r²SCAN's_standard_error": 0.36, "methods'_agreement_beyond_0.05_eV": {"on_each_member's_sign": {"agree": 6, "disagree": 0}, "on_each_pair's_order": {"agree": 14, "disagree": 1}}}}, "voids": [{"cell": 1, "solution_energy_eV": {"r²SCAN": 0.7, "PBEsol": 0.86, "RPBE": 1.08}, "barrier_eV": {"r²SCAN": 1.13, "PBEsol": 0.69, "RPBE": 0.81}, "top_over_the_element_eV": {"r²SCAN": 1.82, "PBEsol": 1.55, "RPBE": 1.89}, "end_over_start_eV": {"r²SCAN": -0.23, "PBEsol": -0.73, "RPBE": -0.41}, "log10_of_the_hop's_rate_per_s": {"100 °C": {"r²SCAN": -2.3, "PBEsol": 3.6, "RPBE": 1.9, "spread": 5.9}, "400 °C": {"r²SCAN": 4.7, "PBEsol": 8.0, "RPBE": 7.1, "spread": 3.3}}, "in_r²SCAN": {"start's_distance_from_the_void_Å": 1.8, "at_the_start": {"neighbours": {"N": {"count": 3, "shortest_Å": 1.9, "mean_Å": 1.94}, "W": {"count": 1, "shortest_Å": 2.9, "mean_Å": 2.9}}, "charge_e": 1.49, "volume_Å³": 14.7, "moment_μB": 0.0, "cell's_moment_μB": 0.2}, "host_atoms_displaced_over_1_Å_at_the_start": {}, "rise_in_the_cell's_pressure_on_insertion_GPa": 0.67, "estimated_change_at_a_relaxed_volume_eV": {"solution_energy": -0.01, "barrier": -0.02}, "at_the_top": {"neighbours": {"N": {"count": 2, "shortest_Å": 2.23, "mean_Å": 2.26}, "Si": {"count": 1, "shortest_Å": 2.67, "mean_Å": 2.67}, "W": {"count": 2, "shortest_Å": 2.59, "mean_Å": 2.75}}, "charge_e": 0.65, "volume_Å³": 17.7, "moment_μB": 0.0, "cell's_moment_μB": 0.4}, "moving_most_across_the_top": "the guest", "at_the_end": {"neighbours": {"N": {"count": 2, "shortest_Å": 2.03, "mean_Å": 2.13}, "W": {"count": 4, "shortest_Å": 2.54, "mean_Å": 2.79}}, "charge_e": 0.79, "volume_Å³": 12.6, "moment_μB": 0.0, "cell's_moment_μB": 0.2}, "jump_Å": 4.36, "neighbours_left_behind": 3, "other_atoms_that_moved_over_1_Å": [], "band": [[0.0, 0.0], [0.2, 0.2], [0.8, 0.32], [1.2, 0.56], [1.8, 1.2], [2.5, 1.16], [3.2, 0.71], [4.0, 0.16], [4.4, -0.19]], "other_bands'_tops_eV": ["1.20"], "proposed_paths_that_gave_no_band": 1, "moved_with_spin": false, "rise_in_the_cell's_pressure_from_start_to_top_GPa": 0.48}}, {"cell": 1, "solution_energy_eV": {"r²SCAN": 1.45, "PBEsol": 0.94, "RPBE": 1.57}, "barrier_eV": {"r²SCAN": 1.12, "PBEsol": 1.07, "RPBE": 0.87}, "top_over_the_element_eV": {"r²SCAN": 2.57, "PBEsol": 2.01, "RPBE": 2.44}, "end_over_start_eV": {"r²SCAN": -0.92, "PBEsol": -0.6, "RPBE": -0.84}, "log10_of_the_hop's_rate_per_s": {"100 °C": {"r²SCAN": -2.3, "PBEsol": -1.6, "RPBE": 1.2, "spread": 3.5}, "400 °C": {"r²SCAN": 4.7, "PBEsol": 5.1, "RPBE": 6.7, "spread": 2.0}}, "in_r²SCAN": {"start's_distance_from_the_void_Å": 0.2, "at_the_start": {"neighbours": {"N": {"count": 3, "shortest_Å": 2.04, "mean_Å": 2.1}, "W": {"count": 3, "shortest_Å": 2.63, "mean_Å": 2.88}}, "charge_e": 0.96, "volume_Å³": 12.8, "moment_μB": 0.0}, "host_atoms_displaced_over_1_Å_at_the_start": {}, "rise_in_the_cell's_pressure_on_insertion_GPa": 0.48, "estimated_change_at_a_relaxed_volume_eV": {"solution_energy": 0.0, "barrier": -0.02}, "at_the_top": {"neighbours": {"N": {"count": 2, "shortest_Å": 2.04, "mean_Å": 2.15}, "Si": {"count": 2, "shortest_Å": 2.51, "mean_Å": 2.53}, "W": {"count": 3, "shortest_Å": 3.02, "mean_Å": 3.07}}, "charge_e": 0.84, "volume_Å³": 13.0, "moment_μB": 0.0, "atoms_near": "N -1.40 -0.15 -1.47; N 0.52 1.94 -1.03; N 1.24 -2.06 -0.47; N 2.44 0.29 0.22; Si -2.50 0.17 -0.16; Si 2.09 -0.77 -1.24; N 0.57 1.92 1.83; N -2.00 1.81 0.29; N 0.63 -1.06 2.50; Si 2.18 -0.52 1.77; W -1.33 -0.84 2.57; N -2.65 -0.95 1.17; W -1.17 2.31 -1.63; W 2.03 2.38 0.28; Si -0.97 2.73 1.47; Si -1.61 -1.37 -2.67"}, "moving_most_across_the_top": "the guest", "at_the_end": {"neighbours": {"N": {"count": 2, "shortest_Å": 1.95, "mean_Å": 1.97}, "Si": {"count": 1, "shortest_Å": 2.29, "mean_Å": 2.29}, "W": {"count": 4, "shortest_Å": 2.58, "mean_Å": 2.86}}, "charge_e": 0.75, "volume_Å³": 11.8, "moment_μB": 0.0}, "jump_Å": 4.48, "neighbours_left_behind": 6, "other_atoms_that_moved_over_1_Å": [], "band": [[0.0, 0.0], [0.6, 0.35], [1.0, 0.27], [1.6, 0.62], [2.2, 0.87], [3.0, 1.19], [3.4, 0.78], [3.7, 0.42], [4.0, 0.09], [4.4, -0.66], [4.5, -0.81]], "other_bands'_tops_eV": ["1.19", "1.57 (unfinished)", "1.69 (unfinished)", "1.87 (unfinished)", "1.99 (unfinished)"], "proposed_paths_that_gave_no_band": 1, "moved_with_spin": false, "rise_in_the_cell's_pressure_from_start_to_top_GPa": 0.72}}, {"cell": 2, "solution_energy_eV": {"PBEsol": -0.82, "RPBE": -0.42}, "barrier_eV": {"PBEsol": 1.55}, "top_over_the_element_eV": {"RPBE": 1.03}, "end_over_start_eV": {"PBEsol": 1.36, "RPBE": 1.12}, "log10_of_the_hop's_rate_per_s": {"100 °C": {"r²SCAN": -6.8, "PBEsol": -8.0, "RPBE": -6.8, "spread": 1.2}, "400 °C": {"r²SCAN": 2.2, "PBEsol": 1.6, "RPBE": 2.2, "spread": 0.6}}, "in_r²SCAN": {"start's_distance_from_the_void_Å": 0.6, "at_the_start": {"neighbours": {"N": {"count": 2, "shortest_Å": 1.91, "mean_Å": 2.0}, "W": {"count": 4, "shortest_Å": 2.64, "mean_Å": 2.91}}, "charge_e": 0.78, "volume_Å³": 13.8, "moment_μB": 0.0, "atoms_near": "N -1.02 1.60 -0.29; N 0.82 -0.43 -1.86; W -0.40 -2.20 1.41; W 1.76 1.98 1.05; N -0.07 -2.82 -0.48; W 2.04 -0.67 1.90; Si 0.97 -2.19 -1.70; Si -0.12 2.81 -1.10; N 1.59 2.46 -1.02; N 3.05 0.31 0.63; N -2.41 -1.44 1.38; N 0.23 -0.84 3.02; Si -2.72 1.63 -0.24; W -2.17 -2.40 -0.46; N 0.32 2.19 2.46; N -1.65 -1.74 -2.30; W 2.17 1.17 -2.40; N -3.29 0.36 -1.22"}, "host_atoms_displaced_over_1_Å_at_the_start": {"N": 1}, "rise_in_the_cell's_pressure_on_insertion_GPa": 1.6, "estimated_change_at_a_relaxed_volume_eV": {"solution_energy": -0.04, "barrier": 0.0}, "at_the_top": {"neighbours": {"N": {"count": 3, "shortest_Å": 2.07, "mean_Å": 2.17}, "Si": {"count": 2, "shortest_Å": 2.72, "mean_Å": 2.73}, "W": {"count": 2, "shortest_Å": 2.6, "mean_Å": 2.86}}, "charge_e": null, "moment_μB": 0.0, "atoms_near": "N 0.07 1.41 -1.52; N -1.99 0.85 -0.12; N -1.25 -1.86 -0.23; W 1.80 0.29 1.85; N 1.54 1.99 0.82; Si -2.60 -0.73 0.35; Si -1.65 1.23 -1.82; N 1.60 -1.87 1.64; W 0.85 -3.00 -0.06; W 3.10 -1.23 0.27; W 0.46 3.29 -0.36; W 2.98 1.55 -0.56; Si 0.40 -1.91 2.81; N -2.06 0.00 -2.88; N -1.23 -2.24 2.48"}, "moving_most_across_the_top": "N, 6.6 Å from the guest", "at_the_end": {"neighbours": {"N": {"count": 3, "shortest_Å": 1.94, "mean_Å": 2.14}, "Si": {"count": 1, "shortest_Å": 2.76, "mean_Å": 2.76}, "W": {"count": 4, "shortest_Å": 2.51, "mean_Å": 2.73}}, "charge_e": null, "moment_μB": 0.0}, "jump_Å": 3.0, "neighbours_left_behind": 5, "other_atoms_that_moved_over_1_Å": [], "band": [[0.0, 0.0], [0.1, 0.28], [0.5, 0.73], [1.2, 1.29], [1.8, 1.39], [2.0, 1.42], [2.0, 1.19], [2.6, 1.28], [2.9, 1.28], [3.0, 1.23]], "band's_warnings": ["neb_end_point"], "other_bands'_tops_eV": ["1.45 (to no well)", "2.11 (unfinished)"], "proposed_paths_that_gave_no_band": 1, "moved_with_spin": false, "rise_in_the_cell's_pressure_from_start_to_top_GPa": -0.02}}, {"cell": 2, "solution_energy_eV": {"r²SCAN": 0.79, "PBEsol": 0.45, "RPBE": 1.08}, "barrier_eV": {"r²SCAN": 1.27, "PBEsol": 1.38, "RPBE": 1.16}, "top_over_the_element_eV": {"r²SCAN": 2.06, "PBEsol": 1.83, "RPBE": 2.24}, "end_over_start_eV": {"r²SCAN": 1.03, "PBEsol": 1.28, "RPBE": 0.8}, "log10_of_the_hop's_rate_per_s": {"100 °C": {"r²SCAN": -4.2, "PBEsol": -5.7, "RPBE": -2.8, "spread": 2.9}, "400 °C": {"r²SCAN": 3.6, "PBEsol": 2.8, "RPBE": 4.5, "spread": 1.7}}, "in_r²SCAN": {"start's_distance_from_the_void_Å": 1.5, "at_the_start": {"neighbours": {"N": {"count": 4, "shortest_Å": 1.98, "mean_Å": 2.13}, "W": {"count": 3, "shortest_Å": 2.52, "mean_Å": 2.74}}, "charge_e": 1.18, "volume_Å³": 10.7, "moment_μB": 0.0, "cell's_moment_μB": 0.1, "atoms_near": "N -1.61 0.75 -0.88; N 0.29 -1.08 -1.66; N 0.32 1.41 1.62; N 2.23 0.54 -0.59; N -1.98 -0.56 1.45; W -0.11 -0.58 2.45; W -1.91 -1.01 -1.82; W 2.25 -1.35 -1.17; Si -0.07 2.91 0.33; N -1.79 -2.28 -0.39; Si -0.42 -3.12 0.34; N -0.29 -2.63 2.00; W 2.44 2.28 0.20; W -3.10 1.02 0.81; N 1.21 -3.11 -0.43; Si 2.43 -0.81 2.49; N 0.85 1.49 -3.16"}, "host_atoms_displaced_over_1_Å_at_the_start": {}, "rise_in_the_cell's_pressure_on_insertion_GPa": 0.74, "estimated_change_at_a_relaxed_volume_eV": {"solution_energy": -0.01, "barrier": -0.03}, "at_the_top": {"neighbours": {"N": {"count": 2, "shortest_Å": 1.9, "mean_Å": 2.14}, "Si": {"count": 2, "shortest_Å": 2.31, "mean_Å": 2.5}, "W": {"count": 4, "shortest_Å": 2.63, "mean_Å": 2.87}}, "charge_e": 0.78, "volume_Å³": 12.0, "moment_μB": 0.0, "atoms_near": "N 0.47 -0.28 -1.83; Si -0.91 0.85 1.94; N -2.15 -0.99 0.18; N 1.99 -1.32 0.75; W -2.38 1.13 -0.02; W 2.16 0.41 1.54; N 0.30 2.29 -1.38; Si -0.42 1.16 -2.40; N -0.01 -2.89 -0.30; N 2.65 1.14 -0.38; N -2.04 1.01 -1.95; N -0.05 -0.41 2.99; W 2.58 -0.63 -1.44; W 0.03 -2.21 -2.25; Si 1.82 2.59 -0.71; W -2.13 -2.71 -0.48; W -0.79 3.47 -0.09"}, "moving_most_across_the_top": "the guest", "at_the_end": {"neighbours": {"N": {"count": 2, "shortest_Å": 1.97, "mean_Å": 2.03}, "Si": {"count": 3, "shortest_Å": 2.31, "mean_Å": 2.52}, "W": {"count": 4, "shortest_Å": 2.58, "mean_Å": 2.85}}, "charge_e": 0.64, "volume_Å³": 12.3, "moment_μB": 0.0}, "jump_Å": 2.77, "neighbours_left_behind": 7, "other_atoms_that_moved_over_1_Å": [], "band": [[0.0, 0.0], [0.7, 0.59], [1.3, 0.84], [1.7, 0.94], [2.2, 1.27], [2.8, 1.06], [2.8, 1.1]], "band's_warnings": ["neb_end_point"], "other_bands'_tops_eV": ["1.27", "1.34", "1.34", "2.04 (unfinished)"], "moved_with_spin": false, "rise_in_the_cell's_pressure_from_start_to_top_GPa": 0.81}}, {"cell": 3, "doubts": ["Some of these results are doubtful; see the notes after them."], "solution_energy_eV": {"r²SCAN": -0.13, "PBEsol": -0.1, "RPBE": 0.47}, "barrier_eV": {"r²SCAN": 0.56, "PBEsol": 0.18, "RPBE": 0.08}, "top_over_the_element_eV": {"r²SCAN": 0.43, "PBEsol": 0.08, "RPBE": 0.55}, "end_over_start_eV": {"r²SCAN": -0.21, "PBEsol": -0.35, "RPBE": -0.55}, "log10_of_the_hop's_rate_per_s": {"100 °C": {"r²SCAN": 5.3, "PBEsol": 10.4, "RPBE": 11.8, "spread": 6.5}, "400 °C": {"r²SCAN": 9.0, "PBEsol": 11.8, "RPBE": 12.5, "spread": 3.5}}, "host_settled_by_eV": {"r²SCAN": 0.83}, "in_r²SCAN": {"start's_distance_from_the_void_Å": 0.6, "at_the_start": {"neighbours": {"N": {"count": 4, "shortest_Å": 1.98, "mean_Å": 2.02}, "W": {"count": 3, "shortest_Å": 2.84, "mean_Å": 3.05}}, "charge_e": 1.58, "volume_Å³": 10.5, "moment_μB": 0.0, "atoms_near": "N 1.96 0.01 0.26; N -1.18 0.48 -1.55; N -1.48 0.15 1.35; N -0.47 -1.92 -0.70; W -0.10 -2.63 1.07; Si 2.59 1.63 0.33; W -3.04 -0.64 0.28; N -0.32 3.07 -0.65; W -1.78 -1.41 -2.25; W -0.85 2.16 -2.45; N 1.67 2.62 1.38; W 2.43 -1.88 1.64; N -2.30 -2.42 1.09; W 3.15 -1.30 -0.90; N 2.28 -0.98 -2.57"}, "host_atoms_displaced_over_1_Å_at_the_start": {"W": 1}, "rise_in_the_cell's_pressure_on_insertion_GPa": -0.33, "estimated_change_at_a_relaxed_volume_eV": {"solution_energy": 0.01, "barrier": -0.06}, "at_the_top": {"neighbours": {"N": {"count": 1, "shortest_Å": 1.9, "mean_Å": 1.9}, "Si": {"count": 1, "shortest_Å": 2.76, "mean_Å": 2.76}, "W": {"count": 5, "shortest_Å": 2.59, "mean_Å": 2.88}}, "charge_e": 0.57, "volume_Å³": 14.7, "moment_μB": 0.0, "atoms_near": "N 1.38 0.37 -1.25; W -1.06 -2.36 -0.18; Si -0.51 -0.46 2.67; W 0.51 2.01 1.82; W 1.72 -2.16 0.15; N -1.02 -1.94 1.85; Si 1.85 1.99 -1.06; N -2.92 0.37 0.28; N 0.82 2.92 -0.04; N -1.88 -1.57 -1.86; W 1.89 -0.44 2.42; W -2.15 1.38 1.88; W 2.30 -1.02 -2.32; N 2.57 1.49 1.86; W -1.22 3.32 0.15"}, "moving_most_across_the_top": "W, 2.8 Å from the guest", "at_the_end": {"neighbours": {"N": {"count": 1, "shortest_Å": 1.91, "mean_Å": 1.91}, "W": {"count": 5, "shortest_Å": 2.61, "mean_Å": 2.8}}, "charge_e": 0.35, "volume_Å³": 15.8, "moment_μB": 0.0}, "jump_Å": 2.07, "neighbours_left_behind": 5, "other_atoms_that_moved_over_1_Å": ["W 1.2"], "band": [[0.0, 0.0], [0.5, 0.37], [1.0, 0.38], [1.2, 0.32], [1.3, 0.34], [1.4, 0.43], [1.6, 0.6], [1.9, 0.19], [2.0, -0.04], [2.1, -0.15]], "other_bands'_tops_eV": ["1.34", "1.37 (unfinished)"], "moved_with_spin": false, "rise_in_the_cell's_pressure_from_start_to_top_GPa": 1.29}, "notes_on_the_results": {"doubts": ["The host settled by 0.8 eV around this guest, so its cell is no longer quite the one that other guests met."]}}, {"cell": 3, "doubts": ["Some of these results are doubtful; see the notes after them."], "solution_energy_eV": {"r²SCAN": 1.47, "PBEsol": 1.2, "RPBE": 1.53}, "barrier_eV": {"r²SCAN": 0.96, "PBEsol": 0.83, "RPBE": 1.01}, "top_over_the_element_eV": {"r²SCAN": 2.43, "PBEsol": 2.03, "RPBE": 2.54}, "end_over_start_eV": {"r²SCAN": 0.1, "PBEsol": 0.0, "RPBE": 0.11}, "log10_of_the_hop's_rate_per_s": {"100 °C": {"r²SCAN": -0.1, "PBEsol": 1.6, "RPBE": -0.7, "spread": 2.3}, "400 °C": {"r²SCAN": 6.0, "PBEsol": 6.9, "RPBE": 5.6, "spread": 1.3}}, "host_settled_by_eV": {"r²SCAN": 1.39}, "in_r²SCAN": {"start's_distance_from_the_void_Å": 1.1, "at_the_start": {"neighbours": {"N": {"count": 2, "shortest_Å": 2.02, "mean_Å": 2.12}, "W": {"count": 3, "shortest_Å": 2.63, "mean_Å": 2.87}}, "charge_e": 0.92, "volume_Å³": 13.5, "moment_μB": 0.0, "cell's_moment_μB": 0.5, "atoms_near": "N -1.45 0.92 1.06; N -1.43 0.16 -1.69; N 1.44 -1.81 0.86; W 1.37 2.08 0.86; N 0.75 2.47 -0.98; N -0.31 -2.81 -0.79; Si -0.26 -0.41 -2.90; W -2.46 1.56 -0.45; N -0.16 -0.86 2.85; Si -1.41 0.27 2.65; W 2.45 1.23 -1.30; N 2.88 0.81 0.71; N 1.10 0.61 -2.83; Si 0.26 -3.15 0.77; Si 1.48 -1.36 2.56; Si 2.81 -1.92 -0.32; N 3.05 -0.70 -1.57"}, "host_atoms_displaced_over_1_Å_at_the_start": {"N": 1, "Si": 2}, "rise_in_the_cell's_pressure_on_insertion_GPa": 1.56, "estimated_change_at_a_relaxed_volume_eV": {"solution_energy": -0.13, "barrier": 0.07}, "at_the_top": {"neighbours": {"N": {"count": 3, "shortest_Å": 1.95, "mean_Å": 1.99}, "Si": {"count": 1, "shortest_Å": 2.62, "mean_Å": 2.62}, "W": {"count": 3, "shortest_Å": 2.73, "mean_Å": 2.91}}, "charge_e": 1.48, "volume_Å³": 10.4, "moment_μB": 0.0, "atoms_near": "N -1.33 -1.39 -0.33; N 0.67 1.66 0.80; N 0.03 0.76 -1.91; N -1.13 0.11 2.11; Si 0.33 0.95 2.42; N 1.19 -2.21 -0.92; W -0.83 2.46 -0.86; Si -0.46 -2.49 -1.38; W -1.91 -0.11 -2.23; W -1.58 -1.98 1.76; N 1.44 -0.27 2.75; Si 1.78 -2.57 0.64; N 0.43 -2.69 1.71; Si 1.26 0.14 -3.06; N -0.61 -1.67 -2.86; N 3.02 -1.30 0.74; Si -2.60 1.02 2.12; W -3.42 -0.83 -0.06"}, "moving_most_across_the_top": "the guest", "at_the_end": {"neighbours": {"N": {"count": 3, "shortest_Å": 2.02, "mean_Å": 2.04}, "Si": {"count": 2, "shortest_Å": 2.61, "mean_Å": 2.68}, "W": {"count": 5, "shortest_Å": 2.5, "mean_Å": 2.87}}, "charge_e": 1.1, "volume_Å³": 10.9, "moment_μB": 0.0, "cell's_moment_μB": 0.4}, "jump_Å": 2.26, "neighbours_left_behind": 3, "other_atoms_that_moved_over_1_Å": [], "band": [[0.0, 0.0], [0.1, 0.09], [0.3, 0.18], [0.8, 0.69], [1.3, 0.8], [1.6, 0.98], [2.0, 0.61], [2.3, 0.15], [2.3, 0.06]], "other_bands'_tops_eV": ["1.00", "1.00", "2.81 (unfinished)", "2.81 (unfinished)"], "moved_with_spin": false, "rise_in_the_cell's_pressure_from_start_to_top_GPa": -0.66}, "notes_on_the_results": {"doubts": ["The host settled by 1.4 eV around this guest, so its cell is no longer quite the one that other guests met."]}}], "run_times": ["a search for paths on the learned potential PET-MAD-S 1.6 (113 atoms): 4,738 s on 16 vCPUs (AMD EPYC).", "r²SCAN relaxations and elastic bands in our DFT code, for a guest in a void, 19 runs (113 atoms): 28 to 127 s each on one H100.", "searches for saddles and their ends with a learned potential, and not DFT, 11 runs (113 atoms): 17 to 84 s each on one shared H100.", "searches for lower electronic states, and single points in r²SCAN, PBEsol and RPBE, in our DFT code, 9 runs (112 to 113 atoms): 31 to 135 s each on one H100.", "a search for paths on the learned potential PET-MAD-S 1.6, 2 runs (113 atoms): 1,065 to 1,924 s each on 4 vCPUs (AMD EPYC, Intel Xeon).", "r²SCAN relaxation of an element's crystal in our DFT code (4 atoms): 23 s on 8 vCPUs (AMD EPYC).", "PBEsol relaxation of an element's crystal in our DFT code (4 atoms): 18 s on 8 vCPUs (AMD EPYC).", "RPBE relaxation of an element's crystal in our DFT code (4 atoms): 18 s on 8 vCPUs (AMD EPYC).", "searches for lower electronic states, and single points in r²SCAN, PBEsol and RPBE, in our DFT code, 2 runs (112 atoms): 36 to 47 s each on one H200."]}